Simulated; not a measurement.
{"formula": "V2O3F", "space_group": "Amm2", "property": "orbital make-up of the electronic states", "method": {"name": "r²SCAN+U (U = 1 eV on V), with Löwdin's projections of the states", "program": "our DFT code", "known_error": "In our tests on eleven compounds of Cr to Ni, VASP's U, which acts on other orbitals than our DFT code's, gave the d states 1 to 9 points more of the valence edge, in one made the lowest empty state another band's, and moved the d states' centre up by up to 0.4 eV and the anion's p down by up to 0.6 in the five where those were compared, while another choice of orbitals often changes a share by 10 to 60% of itself."}, "notes": ["Our DFT code projects the states on free atoms' orbitals, made orthogonal by Löwdin's method, and our own script averages over energy, so counts and shares are approximate.", "A shell's centre is the mean energy of the middle 80% of its filled states, over all its element's atoms, and its marks are the means around their 10% and 90% points. Its count includes its share of the bonds, so a formally empty shell has one too.", "What a shell has below the lowest energy that is counted, as in the 2s bands of N, O and F, is left out, so its count can be short.", "Energies are from the valence-band top, and states are counted down to −12 eV. A shell may have gaps between its marks, so its centre is a mean and needn't be a level. Weight in a distant band can pull a mark far out, and the centre too.", "The U lowers the filled states of the shell that it acts on and raises the empty ones, so these figures depend on its size.", "The shares of the highest filled and the lowest empty state are means over any states that are degenerate with them. Those within 0.3 eV can differ, since a flatter band nearby can outweigh that state.", "The rest of the states lies in shells that aren't named, such as most elements' outer s, or in no orbital, as between the atoms. Most metals' empty p shells aren't projected on, so their neighbours' counts and shares take in part of that weight.", "The remaining notes are on the crystal's structure and ground state.", "In our tests on oxides, the gap in r²SCAN with a U missed measured ones by 0.5 eV on average, and was about as often too wide as too narrow.", "r²SCAN+U can choose the wrong magnetic order, or give one to a crystal that really has none."], "caution": "The crystal's structure or ground state is in some doubt; see the notes after the results.", "values": {"filled_shells": {"V 3d": {"electrons_per_atom": 3.0, "centre_eV": -3.08, "lower_mark_eV": -6.5, "upper_mark_eV": -0.3}, "O 2p": {"electrons_per_atom": 4.9, "centre_eV": -4.27, "lower_mark_eV": -6.3, "upper_mark_eV": -2.5}, "F 2p": {"electrons_per_atom": 5.6, "centre_eV": -6.12, "lower_mark_eV": -7.2, "upper_mark_eV": -4.2}}, "shares_within_0.3_eV_of_the_valence_band_top_percent": {"V 3d": 81, "O 2p": 15, "F 2p": 2, "the rest": 2}, "shares_within_0.3_eV_of_the_conduction_band_bottom_percent": {"V 3d": 87, "O 2p": 10, "F 2p": 1, "the rest": 2}, "shares_of_the_highest_filled_state_percent": {"V 3d": 72, "O 2p": 22, "F 2p": 3, "the rest": 3}, "shares_of_the_lowest_empty_state_percent": {"V 3d": 90, "O 2p": 8, "the rest": 2}, "other_spins_edge_below_the_valence_band_top_eV": 1.84, "other_spins_edge_above_the_conduction_band_bottom_eV": 1.24, "top_and_bottom_have_opposite_spins": false}, "structure": {"cell": {"a": 14.87, "b": 6.286, "c": 6.759}, "sites": [["V", "2a", 0, 0, 0], ["V", "2b", 0.5, 0, 0.4555], ["V", "4c", 0.1004, 0, 0.4505], ["V", "4c", 0.1997, 0, 0.9047], ["V", "4c", 0.3004, 0, 0.4555], ["V", "4c", 0.3999, 0, 0.9079], ["O", "2a", 0, 0, 0.2557], ["O", "4c", 0.2008, 0, 0.647], ["O", "4c", 0.4002, 0, 0.648], ["O", "4e", 0.5, 0.194, 0.9498], ["O", "8f", 0.0998, 0.1937, 0.9515], ["O", "8f", 0.2996, 0.194, 0.9492], ["F", "2a", 0, 0, 0.6481], ["F", "4c", 0.1994, 0, 0.252], ["F", "4c", 0.3999, 0, 0.2508]], "relaxed_in": "r²SCAN+U (U = 1 eV on V)", "starting_structure": "a calculated one from the Materials Project"}, "ground_state": {"method": "r²SCAN+U", "program": "our DFT code", "energy_above_hull_meV_per_atom": 3, "magnetic_order": "ferromagnetic"}, "notes_on_the_results": {"notes": ["The remaining notes are on the crystal's structure and ground state.", "The electrons with a U may settle in several states, and this is the lowest that a search found in this cell."]}, "run_times": {"this_property": ["Our DFT code, r²SCAN+U single point with density of states (30 atoms, 147 k-points, 576-point k-mesh for the density of states, spin-polarised): 3.0 min on 16 vCPUs (AMD EPYC)."]}}